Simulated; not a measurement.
{"material": "an amorphous solid of 100.0% C by atoms, at 3.4 g/cm³", "nominal_atomic_percent": {"C": 100.0}, "how_its_cells_were_made": "Learned potentials (NEPs) cooled 6 melts of about 100 atoms (starting temperature 6000 to 6500 K) at 53 to 230 K/ps, at the stated density. Of several coolings of each, the amorphous one of lowest energy was annealed by the learned potential PET-MAD. The amorphous ones were 6 from NEP89. VASP, in r²SCAN+rVV10 without spin, then relaxed each glass's atoms at 0 K. Springs hindered gas molecules from forming while it was hot. The density is an input. So fast a quench leaves far more dangling bonds than a real film has, and the composition may really crystallise or unmix.", "cell": "Number 3 of 6. One cell's values scatter about the glass's.", "atoms_in_the_cell": {"C": 100}, "structure": {"method": "A learned potential's quench, last relaxed in r²SCAN+rVV10 by our DFT code.", "cubic_cell_side_angstrom": 8.371, "positions_angstrom": {"C": [[3.21, 7.18, 7.69], [1.43, 0.45, 0.84], [6.74, 4.54, 6.44], [1.42, 6.33, 1.04], [5.13, 1.8, 4.22], [1.91, 7.48, 7.04], [7.7, 7.24, 3.32], [0.15, 2.7, 5.79], [0.8, 2.79, 1.0], [2.84, 1.0, 3.93], [1.78, 2.92, 8.28], [0.9, 5.12, 6.05], [6.14, 1.44, 0.61], [4.85, 6.85, 2.19], [1.84, 7.16, 3.18], [2.96, 8.28, 2.83], [5.47, 0.51, 3.25], [2.26, 4.46, 6.36], [7.07, 3.52, 1.96], [7.9, 7.64, 5.66], [7.82, 6.55, 4.65], [5.6, 7.22, 0.99], [2.85, 6.95, 0.77], [1.2, 3.47, 3.5], [0.68, 4.83, 3.39], [0.54, 7.84, 2.73], [6.29, 4.13, 3.95], [0.56, 7.67, 1.16], [7.31, 1.27, 7.18], [3.29, 0.13, 5.19], [4.2, 7.37, 4.67], [2.54, 3.16, 5.55], [4.57, 4.14, 5.59], [1.93, 6.66, 4.59], [0.86, 6.27, 7.11], [6.31, 2.72, 4.02], [5.53, 7.22, 5.44], [5.84, 1.3, 2.03], [3.01, 3.73, 1.73], [7.37, 2.11, 4.92], [6.9, 2.47, 8.15], [5.96, 4.75, 5.2], [1.68, 5.78, 2.44], [3.12, 4.11, 0.31], [1.3, 2.7, 4.79], [1.52, 0.68, 7.69], [2.8, 0.02, 1.3], [0.41, 1.25, 6.69], [5.78, 6.06, 3.08], [7.7, 7.57, 0.26], [1.72, 2.99, 2.2], [1.38, 1.26, 4.27], [4.29, 2.9, 2.0], [5.18, 1.67, 5.75], [3.39, 6.04, 4.73], [5.25, 4.73, 3.07], [6.79, 0.07, 3.78], [2.6, 1.81, 7.84], [3.99, 0.89, 6.27], [0.98, 5.37, 8.32], [0.76, 0.31, 5.47], [0.57, 0.97, 3.04], [6.79, 5.35, 0.1], [4.1, 6.0, 7.24], [4.36, 7.84, 3.18], [8.08, 4.56, 8.27], [6.8, 2.26, 2.72], [5.56, 4.46, 0.32], [7.56, 4.67, 2.91], [6.69, 5.9, 7.13], [5.43, 7.8, 7.96], [6.62, 8.28, 5.29], [3.35, 2.23, 6.62], [3.64, 0.96, 0.42], [1.12, 1.6, 1.78], [3.81, 6.0, 1.42], [5.5, 3.91, 1.78], [4.69, 1.75, 1.11], [3.02, 5.09, 2.39], [5.91, 3.49, 7.5], [7.63, 1.32, 3.55], [0.71, 5.69, 4.69], [7.85, 3.32, 0.67], [6.2, 6.14, 4.66], [1.99, 7.82, 5.61], [5.44, 6.7, 6.9], [3.61, 3.6, 4.5], [6.88, 6.52, 1.02], [4.25, 5.12, 0.14], [6.67, 0.29, 8.16], [1.99, 4.31, 7.86], [8.19, 4.12, 6.54], [3.73, 4.9, 3.68], [3.9, 2.35, 3.64], [7.11, 6.12, 2.47], [6.57, 1.25, 5.88], [4.12, 0.08, 7.65], [3.57, 5.24, 6.06], [4.79, 2.98, 6.53], [7.9, 6.92, 7.09]]}}, "density": {"method": "It's an input.", "g_per_cm3": 3.4}, "pressure": {"method": "The static pressure at that density, in r²SCAN+rVV10 by our DFT code.", "known_error": "It was within 1.5 GPa of VASP's in 19 films. It depends on the quench, and isn't a prediction of a deposited film's stress.", "caution": "Some of these results are doubtful; see the notes after them.", "gpa": 11.1, "notes_on_the_results": {"caution": ["At this density the quenched network is strongly compressed, so the values below aren't those of a film that is free of stress."]}}, "thermal_conductivity": {"method": "Calculated by the harmonic theory of Allen and Feldman, in r²SCAN+rVV10 without spin, by our plane-wave PAW DFT code. That relaxed the cell's atoms again at its volume, to 0.003 eV/Å, and found its force constants by perturbation theory, at 500 eV and the k-point (¼, ¼, ¼). They were interpolated to 4×4×4 wavevectors. The long-ranged forces of the Born charges are left out in this cell, where the filled and empty levels at that k-point, which may be a defect's, lie within 0.5 eV, and the levels there are smeared by 0.05 eV. A mode's diffusivity sums its couplings to the others by the heat flux, and we gave that sum's delta function a Gaussian's standard deviation of 3.2 meV, which is four spacings of the lower half of the modes. The modes have Bose–Einstein statistics, and the structure is frozen at every temperature. Anharmonicity, the long free paths of sound waves, any electrons' heat and a film's interfaces are left out.", "known_error": "It failed its check, and can read far too low. For 17 films of silicon nitride, silicon and carbon at room temperature, it gave a median 0.7 of the measured value, and 0.4 to 1.0 for eight in ten. It told them apart no better than one constant does. Hydrogenated silicon came out at a third of the measured value, and a bulk diamond-like carbon at under a tenth. Three carbon films read 0.8 to 1.5 at room temperature, and 0.4 to 0.9 at 100 K.", "cautions": ["Some of these results are doubtful; see the notes after them."], "at_300_k_w_per_m_k": 2.88, "along_x_y_and_z_at_300_k_w_per_m_k": [2.84, 2.95, 2.87], "by_temperature_w_per_m_k": {"100 K": 0.508, "150 K": 1.11, "200 K": 1.75, "250 K": 2.36, "300 K": 2.88, "400 K": 3.7, "500 K": 4.24, "600 K": 4.61}, "notes_on_the_results": {"cautions": ["In this cell, halving or doubling the Gaussian changes the value at 300 K by 27%.", "In this cell, halving or doubling the Gaussian changes the value at 100 K by 61%."]}}, "run_times": ["r²SCAN+rVV10 relaxation, perturbation theory and Allen–Feldman sums in our DFT code (100 atoms): 287 s on 16 vCPUs (AMD EPYC)."]}